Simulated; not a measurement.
{"formula": "Cu2O3", "space_group": "Fdd2", "property": "Seebeck coefficient against doping and temperature", "of": {"carriers": "holes"}, "method": {"name": "Boltzmann equation at a constant relaxation time, on HSE06's bands with spin–orbit coupling", "program": "The DFT code and BoltzTraP2 26.3.1", "known_error": "In our tests on 16 doped crystals with gaps under 1 eV in r²SCAN, it missed 66 measured coefficients by 20 μV/K in the median, and nine in ten by under 70. Our tests had bands that were fitted to HSE06's levels at fewer k-points."}, "notes": ["Each mass is that of one parabolic band with as many holes and the same conductivity or Seebeck coefficient.", "The values without an axis are for grains of all orientations side by side.", "While one sign of carrier conducts, the coefficient depends on how the relaxation time changes with energy, and not on its length. The second set of values has scattering in proportion to the density of states, which in doped crystals missed measurements by more, nearly always falling short, and sometimes had the wrong sign.", "Doping only moves the Fermi level in the static crystal's bands, which is crude at 10²¹ per cm³. Phonon drag and polarons are left out, and whether the crystal can be so doped or so heated isn't calculated."], "caution": "Some of these results are doubtful; see the notes after them.", "values": {"net_doping_per_cm3": [1e+18, 1e+19, 1e+20, 1e+21], "seebeck_coefficient_microvolt_per_K": {"300 K": [782, 584, 387, 204], "600 K": [862, 663, 465, 268], "900 K": [814, 690, 492, 293]}, "seebeck_coefficient_with_scattering_by_density_of_states_microvolt_per_K": {"300 K": [709, 510, 314, 137], "600 K": [811, 613, 415, 224], "900 K": [396, 658, 466, 271]}, "seebeck_coefficient_by_axis_microvolt_per_K": {"a": {"300 K": [750, 552, 355, 177], "600 K": [855, 657, 459, 266], "900 K": [767, 693, 496, 299]}, "b": {"300 K": [804, 606, 408, 220], "600 K": [865, 667, 468, 270], "900 K": [841, 686, 488, 289]}, "c": {"300 K": [789, 591, 394, 208], "600 K": [862, 664, 466, 268], "900 K": [820, 690, 493, 294]}}, "conductivity_over_relaxation_time_1e18_per_ohm_m_s": {"300 K": [0.0053, 0.053, 0.52, 5.1], "600 K": [0.0043, 0.043, 0.43, 4.2], "900 K": [0.0037, 0.035, 0.35, 3.4]}, "conductivity_over_relaxation_time_by_axis_1e18_per_ohm_m_s": {"a": {"300 K": [0.0047, 0.047, 0.46, 4.0], "600 K": [0.0033, 0.033, 0.33, 3.1], "900 K": [0.0029, 0.027, 0.27, 2.6]}, "b": {"300 K": [0.005, 0.05, 0.5, 5.2], "600 K": [0.0046, 0.046, 0.46, 4.5], "900 K": [0.0038, 0.037, 0.37, 3.6]}, "c": {"300 K": [0.0061, 0.061, 0.61, 6.0], "600 K": [0.0051, 0.051, 0.51, 5.0], "900 K": [0.0044, 0.042, 0.42, 4.1]}}, "undoped_seebeck_coefficient_microvolt_per_K": {"900 K": -675}, "undoped_seebeck_coefficient_with_scattering_by_density_of_states_microvolt_per_K": {"900 K": -870}, "undoped_seebeck_coefficient_by_axis_microvolt_per_K": {"a": {"900 K": -787}, "b": {"900 K": -510}, "c": {"900 K": -650}}, "undoped_conductivity_over_relaxation_time_1e18_per_ohm_m_s": {"900 K": 0.002}, "undoped_conductivity_over_relaxation_time_by_axis_1e18_per_ohm_m_s": {"a": {"900 K": 0.0025}, "b": {"900 K": 0.0013}, "c": {"900 K": 0.0022}}, "undoped_carriers_of_each_sign_per_cm3": {"900 K": 7.7e+16}, "fermi_level_below_the_valence_band_top_eV": {"300 K": [-0.17, -0.11, -0.05, 0.02], "600 K": [-0.4, -0.28, -0.16, -0.03], "900 K": [-0.65, -0.47, -0.29, -0.11]}, "conductivity_mass_in_electron_masses": {"300 K": [5.4, 5.4, 5.4, 5.6], "600 K": [6.5, 6.5, 6.5, 6.7], "900 K": [8.0, 8.0, 8.0, 8.2]}, "seebeck_mass_in_electron_masses": {"300 K": [9.3, 9.4, 9.4, 9.9], "600 K": [8.6, 8.6, 8.6, 8.5], "900 K": [7.1, 7.1, 7.1, 6.9]}, "highest_power_factor_over_relaxation_time_1e10_W_per_m_K2_s": {"300 K": 21, "600 K": 30, "900 K": 30}, "doping_at_that_power_factor_per_cm3": {"300 K": 1e+21, "600 K": 1e+21, "900 K": 1e+21}, "seebeck_coefficient_at_that_power_factor_microvolt_per_K": {"300 K": 204, "600 K": 268, "900 K": 293}, "gap_of_these_bands_eV": 1.52}, "structure": {"cell": {"a": 9.577, "b": 11.875, "c": 3.446}, "sites": [["Cu", "16b", 0.1165, 0.2031, 0], ["O", "8a", 0, 0, 0.0763], ["O", "16b", 0.018, 0.3318, 0.1223]], "relaxed_in": "r²SCAN", "starting_structure": "a calculated one from the Alexandria database"}, "ground_state": {"method": "r²SCAN", "program": "dft", "energy_above_hull_meV_per_atom": 73, "magnetic_order": "none"}, "notes_on_the_results": {"notes": ["The holes are so heavy that they may hop rather than move in bands, which the calculation assumes.", "HSE06's levels were calculated at every k-point. A rough fit to them, from r²SCAN's bands, served only to choose the first of those k-points.", "The bands have a gap of 1.52 eV.", "Within 0.3 eV of their top, the valence bands have maxima at a point near k = (0.99, 0.99, 0.27) (2 valleys), at a point near k = (0.01, 0.99, 0.34) (2 valleys, 0.08 eV lower) and at the zone-boundary point k = (1, 0, 0) (one valley, 0.19 eV lower). Here k is in the reciprocal axes of the conventional cell. Valleys with a barrier of under 15 meV between them count as one. Where two bands cross, the interpolation can make the crossing look like a valley.", "The sums count the calculated bands' states within 1.2 eV of the band edges, with BoltzTraP2's limit on the Fermi function's argument (fd._FD_XMAX) set to 60. For the second set, our script finds the mean squared velocity at each energy in bins of 0.005 meV, on up to eight randomly shifted k-meshes.", "BoltzTraP2 interpolated the bands from 192 k-points that symmetry leaves distinct, and misses further points near the edges by about 1 meV. As a check, the sums were repeated with those further points in the interpolation, with other random shifts. That changes the given tables of Seebeck coefficients and conductivities by 1% or less, with a coefficient's size taken as at least 86 μV/K and at most 500.", "The undoped crystal's own electrons and holes change the coefficient by 10 μV/K or more up to 10¹⁸ per cm³ at 900 K, and the second set's often at heavier doping and lower temperature too. Those values hang on the gap, and on giving electrons and holes the same relaxation time.", "The undoped values hang on the gap, and the coefficient above all on the assumption that electrons and holes have the same relaxation time. At 900 K they hold only for a perfect crystal, since a real one's defects can outnumber so few carriers. At 300 and 600 K so few carriers cross the gap that they aren't given.", "The highest power factor is sought among the dopings of 10¹⁷ to 10²¹ per cm³ that give the coefficient the carriers' own sign, and leave the Fermi level within 0.5 eV of the gap. At 300, 600 and 900 K it is still rising at one of those limits.", "The remaining notes are on the crystal's structure and ground state.", "In r²SCAN, a gap as narrow as this crystal's is often half the real one, or less."]}, "run_times": {"this_property": ["r²SCAN+SOC single point with band energies, 6 runs (10 atoms, 192 k-points): from 11 s (bands at 76 k-points) to 33 s (bands at 82 k-points) on 16 vCPUs, summing to 1.8 min.", "Gaussian-process model of a hybrid's correction to the bands, 4 runs: 1 to 3 s each on 4 vCPUs (AMD EPYC), summing to 9 s.", "HSE06+SOC single point with band energies, 3 runs (10 atoms, 45 k-points, light settings): from 57 s to 2.1 min (both of those: bands at 12 k-points) on 16 vCPUs, summing to 4.1 min.", "HSE06+SOC single point with band energies, 4 runs (10 atoms, 45 k-points, light settings): from 81 s (bands at 14 k-points) to 9.5 min (bands at 104 k-points) on 16 vCPUs (Intel Xeon), summing to 25 min.", "BoltzTraP2, band interpolation and Boltzmann transport, 2 runs (10 atoms, 18 bands): 27 s (192 irreducible k-points) and 34 s (224 irreducible k-points) on 4 vCPUs (AMD EPYC).", "BoltzTraP2, band interpolation and search for valleys (10 atoms, 18 bands, 192 irreducible k-points): 5 s on 4 vCPUs (AMD EPYC).", "Together these used 8.2 vCPU-hours."]}}